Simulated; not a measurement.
{"film": "Co", "face": "Co(0001)", "precursor": "CoCl2", "co_reactants": ["CH3OH"], "about": "A calculated cycle of thermal atomic layer deposition (ALD), in growth on one face of the film itself, so it says nothing of nucleation on another material. Its values are calculated, and use a measurement only where they say so. The precursor and the process may never have been tried, and volatility wasn't calculated. * marks an adsorbed species, (g) a gas and (s) a solid. Formulas show which atoms are joined, and no multiple bonds.", "caveat": "In rev-vdW-DF2's tests of this slab with Cl, CO and an adatom, a finer k-mesh than the energies' moved an energy of adsorption by up to 0.02 eV (1.2%), a wider cell (where the site was the same) by 0.01 eV (0.7%), and more held layers by 0.02 eV (0.9%), where the percentages are of those energies' mean size. r²SCAN+rVV10 makes the clean slab a stronger magnet than rev-vdW-DF2 does (1.80 μB an atom against 1.67), and can stand apart on it: counted from CH₄ and H₂, it puts a C atom 0.67 eV higher, against at most 0.13 on the pure metals without spin.", "series": ["Thermal ALD on Co(0001) with CH3OH, in which the metal's precursor changes", "Thermal ALD on Co(0001) from CoCl2, in which the co-reactant changes", "Thermal ALD from CoCl2 and CH3OH, in which the film or its face changes"], "conditions": "CoCl2 at 10 Pa for 2 s, then CH3OH at 100 Pa for 10 s, each followed by 5 s in vacuum. Single CoCl2 units are in equilibrium with larger molecules, which are taken to land as such units with no barrier.", "method": {"slab": "The slab was cut from the crystal at rev-vdW-DF2's lattice (a = 2.478, c = 4.003 Å), and is 6.0 Å thick, with its lowest 50% of atoms held. It's a magnet in rev-vdW-DF2, with up to 1.7 μB on an atom, and the learned potentials that proposed its structures take no spin.", "dft": "Plane-wave PAW DFT in our DFT code. Each adsorbed fragment and each step was calculated alone on a slab about 11 to 14 Å wide. Learned potentials proposed poses and paths, and rev-vdW-DF2 gave the structures and the adsorbates' harmonic vibrations. r²SCAN+rVV10, optB88-vdW and RPBE are single points on those. optB88-vdW is close kin to rev-vdW-DF2, so their agreement shows little. RPBE has no dispersion, and can leave a molecule unbound on those structures, which acts as a false barrier to its landing, so its kinetics means little for bulky precursors.", "network": "The steps were listed by rule: the loss of each ligand, the scissions of small fragments, chosen transfers of H and of ligands, and the ways to volatile products. A step outside that list may be faster. A metal complex or silane that any of our cycles doses is taken only in the pose in which it lands, even where a step makes it on the face. Some have a form that is lower by 0.2 to about 2 eV, so such a step can be far too slow. No step here joins C* to C2*, which can matter. ", "rates": "Harmonic transition-state theory, on the adsorbates' own modes less a saddle's lowest, with those under 50 cm⁻¹ raised to that, and ideal gases with their full entropy. There's no tunnelling, and equivalent paths count once. Diffusion and a molecule's landing in its adsorbed state are assumed to have no barrier. An atom joins or leaves a solid, with no barrier, as a bare adatom. On a flat face a lone one usually lies well above the solid, so the last ligand may leave more easily at a real step or island. A metal atom can also do so with one of the face's O, as at a kink, and in a further run with one halogen. Either can give etching, which may or may not be real. Where DFT's layers of a compound film's own elements, or of Al or Zn, gather into islands, atoms also pass straight between those and the solids, which can speed etching as well as growth, though a step's values are a lone adatom's. Other atoms first have to leave theirs.", "simulation": "Our own mean-field rate equations, with 15 sites a nm² and nothing fitted to measurements, ran from the clean face for up to 100 cycles. Residues can go on building up for thousands, so even a growth that isn't marked as still changing may later fall, or stop. By-products never return, one with a metal, Si or B but no C or H leaves no faster than its vapour pressure in that functional allows (where it isn't also a reactant, and the calculated solids and 100 Pa of O2 can make it up; RPBE's is often many powers of ten above the others', and can give false etching), and the face keeps its structure. In a cycle, residues stay on top and block the face, and a solid that their chemical potentials favour is only noted. The precursor was also run by itself, on the steps that all its cycles on this face share, and once more with its metal's carbides, nitrides, oxides and phosphides free to grow and one atomic layer of the film within reach. Any carbon of its own can also become graphite, with no barrier, in a third such run, and in no other. In those three its own O, and its N except on a nitride, are crowded as its other fragments are. No other solid has a surface of its own, so the model can miss the growth of an oxide that ends a real window. The cycles ended sooner only where they repeated exactly, or were very slow to integrate. Any others are marked as still changing if their deposit varied by over 5% plus 0.005 atoms a nm² in the last 30, unless they swing. A swing's mean can depend on the time steps. Bare foreign adatoms that are under 1e-20 a site name no solid, unless the face also holds islands of them, or bare carbon chains.", "crowding": "A fragment's binding weakens as in DFT's layers of it, or of one with the same two or more atoms other than H, and steeply beyond the densest, which a small cell can make too sharp for a large ligand. Any other, and NH3, is raised by the layer's spreading pressure times its van der Waals footprint, and if it's volatile by at most its binding. Any attraction in DFT's layers is left out, unless single atoms gather into islands. A gas with a calculated vapour pressure counts as volatile above 1e-4 Pa, a sharp switch that can itself start or stop the growth. Only this cycle's own layers lend their curves, so another cycle on this face may crowd the same fragment differently. A molecule that may lie on top of the layer takes almost no room, so one that evaporates slowly can pile up past a layer. A metal complex's saddle is raised as its reactants are, and any other by the mean of its two sides. There are no hydrogen bonds between unlike species, so NH3 and H2O are hindered too much. In 5678 of our rev-vdW-DF2 calculations of a fragment or a saddle in a layer of another, made after this rule was chosen, the mean rise was 0.52 eV, and 0.80 eV by this rule, whose mean error was 0.50 eV (77% of the rises' mean size). 40% of those layers were of O, CO, Cl or F, and 75% on pure metals. A full layer can jam, since a step's products need their whole size in it, which can give a false lack of growth. Growth can be very sensitive to those sizes: making one residue 7% smaller cut one cycle's a hundredfold, and giving fragments that differ only in H their own sizes, in place of one, moved some onsets by over 200 K, in several functionals alike. The model also assumes that H crowds only H, that bare metal atoms crowd only each other, that a co-reactant's own O, N, halogen, Si, B, Al or Zn species crowd only each other (but for O beside a halide or oxide precursor), and that all the rest crowd each other. In DFT's layers those groups do crowd each other. The assumption stands in for a real layer's defects and for reactions on top of it, so the groups' amounts can add up to more than a real face holds. One further run has a single group."}, "checks_against_measurements": ["This model missed our pass mark against published processes (70% of each outcome right, and temperatures within 50 K, better than guessing their median and 75% in order). So did an earlier version, whose cases guided its changes. It ran at its own doses, on flat faces, and is fitted to no case, but wasn't built blind to any. Growth counted, self-limited or not, at any temperature that the paper tried, unless one foreign solid stayed favoured. The figures are rev-vdW-DF2's. Its new cases are too few for a pass. Of 6 processes that grew the metal, it grew it in 3, but all of those are just old cases with one more dose. In 6 that grew an oxide or a nitride, it grew no metal, but nothing else either. For 7 precursors, its temperatures of decomposition were a mean 219 K from the published ones (42% of the absolute temperature; +162 K with its sign), or 120 K (23%; +40 K) if their carbon can become graphite, against 85 K for guessing their median. Many of the published ones are only upper bounds, and one is disputed. On the old cases, which are no test of the changes, it grew the metal in 19 of the 24 that did (RPBE in 4, and rev-vdW-DF2 in 2 if every adsorbate crowds every other), and wrongly in 3 of the 11 that didn't. It was off by 78 K (16%; +58 K) in 18 lowest reported temperatures of growth, against 47 K for guessing, and by 267 K (50%; +255 K) in 8 of decomposition, or 126 K (24%; +37 K) with graphite, against 86 K. Temperatures outside 50 to 650 °C count as those ends, and without graphite 9 of the 15 precursors didn't decompose below 650 °C. Most of the processes that grew the metal burn the ligands of Ru, Rh or Ir, and none confirms the model's growth from a chloride, or of a silicide or an aluminide.", "The model also missed our pass mark on published processes for Co, Cu, Ni, Pt, W and four nitrides, with no silicide or aluminide among them. They were listed beforehand, but the model was then changed after runs on closely related cycles, and a few weren't calculated. In rev-vdW-DF2 it grew the metal in 13 of 15 that did (7 if every adsorbate crowds every other, and 4 in RPBE), though two of those were only a Cu precursor's own decomposition. The count stayed at 13 until more of nitrogen's steps were added, which made it 14, but that came after these results had been seen, so the gain is no test. It grew the metal in just 2 of 12 more that had been set aside as poorer tests. It grew a conducting nitride in 2 of 10 that did, and only from 450 °C. Of 28 that gave an oxide, another nitride or nothing, it wrongly grew the conductor in 11 (4 with that crowding), and nothing in 14. With O₂ or O₃ as the only co-reactant, all 12 processes of Co, Cu, Ni and W really gave oxides, but it gave the metal in 7. It was off by a mean 122 K (23% of the absolute temperature; +89 K with its sign) in 11 lowest reported temperatures of growth, most of all on the nitrides, against 79 K for guessing their median. In 11 temperatures of decomposition, many only bounds and none on Cu or Ni, it was off by 264 K (51%; +264 K), or 135 K (26%; +84 K) with graphite, against 66 K. Those figures count as 650 °C the 2 that didn't grow below that, and the 7 that didn't decompose (1 with graphite).", "Against the tabulated enthalpies of 26 whole reactions of 12 precursors (halides, carbonyls and RuO₄), for each molecule of precursor, the mean absolute error was 1.57 eV (47% of the mean size) in rev-vdW-DF2, 1.59 (47%) in r²SCAN+rVV10, 1.94 (57%) in optB88-vdW and 1.76 (52%) in RPBE. Every one was too far uphill in every method, so the methods' spread doesn't show this error. VASP repeated three of them in all but RPBE, and was a further 0.05 to 0.36 eV uphill (2% to 13% of the error). In rev-vdW-DF2, 93 differences between them of over 0.3 eV (5.1 on average) were 15% off, and 95% had the right sign. So rev-vdW-DF2 missed our pass mark (0.5 eV and 15%). For 3 that burn two precursors' ligands, the mean absolute error was 5.53 eV (8.9% of the mean size) in rev-vdW-DF2, 4.46 (7.1%) in r²SCAN+rVV10, 5.67 (9.1%) in optB88-vdW and 4.88 (7.8%) in RPBE. So rev-vdW-DF2 missed our pass mark (the same).", "Against 15 barriers of small molecules on Ru, Rh, Ir and NiAl, derived from measurements (three are those of functionals that match molecular beams, one of them RPBE), the mean absolute error was 0.41 eV (46% of the mean size) in rev-vdW-DF2, 0.50 (55%) in r²SCAN+rVV10, 0.35 (39%) in optB88-vdW and 0.16 (18%) in RPBE. On average rev-vdW-DF2 put the 7 from the gas 0.56 eV (77%) too low, the 5 splittings on the surface 0.29 eV (31%) too low and the 3 recombinations 0.28 eV (22%) too high. In rev-vdW-DF2, 29 differences between them of over 0.2 eV (0.87 on average) were 58% off, and 86% had the right sign. So rev-vdW-DF2 missed our pass mark (0.2 eV and 25%, with differences under 50% off and 85% right in sign). RPBE met it. Trends between faces are barely tested. No measured case had a halogen, a precursor or a large ligand, or was on Mo or a silicide.", "Against 9 binding energies of H, O and small molecules on Ru, Rh and Ir, derived from measurements, the mean absolute error was 0.33 eV (29% of the mean size) in rev-vdW-DF2, 0.49 (43%) in r²SCAN+rVV10, 0.33 (29%) in optB88-vdW and 0.29 (25%) in RPBE. In rev-vdW-DF2, all of them were too strong. RPBE's error is mostly that of NH₃ and two alkanes, which it binds too weakly or not at all. In rev-vdW-DF2, 7 differences between them of over 0.2 eV (0.61 on average) were 25% off, and 100% had the right sign. So rev-vdW-DF2 missed our pass mark (0.2 eV and 25%, with differences under 50% off and 85% right in sign). Trends between faces are barely tested. No measured case had a halogen, a precursor or a large ligand, or was on Mo or a compound."], "this_network": {"fragments": 39, "steps": {"with a saddle": 56, "with no saddle on their lowest proposed path": 3, "with an estimated top": 3, "dropped, since a fragment of theirs falls apart by itself": 2}, "layers": 11}, "how_steps_are_given": "Each functional's list is the reaction energy and the barrier (electronic, in eV), and log10 of the rate constant per second at 200, 300 and 400 °C. All are for the bare face, and count from reactants that lie apart, so crowding changes them. A rate is the constant times each reactant's coverage, and a landing's is for one site at its dose's pressure. The bonds and the prefactor are rev-vdW-DF2's, and the prefactor goes with the electronic barrier at 300 °C. The lists of fastest steps rank only scissions, chosen transfers and desorption, and not additions or most other reverse steps, which may be faster.", "cycle": {"simulation": "rev-vdW-DF2's at 300 °C", "outcome": "unlimited growth", "its last cycle's balance for each Co atom, to two figures, without traces but with side reactions, which an endless supply of gas can make huge": "0.51 [CoCl2]2(g) → Co(s) + Cl2(g)", "doubt": "For its gases to leave at 300 °C, the model's crowding has to weaken their binding: Cl2's by at least 2.8 eV. On a real face they may stay, or react in another way.", "route": "One closed route along that cycle's net flows, for one unit of Co. Others run beside it, so its net reaction needn't be the balance. By rev-vdW-DF2's free energies, about 1e-4 Pa of each by-product would stop it, and the model lets none build up. On balance this route takes up no CH3OH.", "net": {"reaction": "1/2 [CoCl2]2(g) → Co(s) + Cl2(g)", "electronic energy, and free energy at 200, 300 and 400 °C with each gas at 1 bar, in eV": {"rev-vdW-DF2": [1.0, 0.86, 0.83, 0.81], "r²SCAN+rVV10": [1.73, 1.59, 1.56, 1.54], "optB88-vdW": [1.14, 0.99, 0.97, 0.94], "RPBE": [1.41, 1.27, 1.24, 1.22]}, "agreement": "The functionals agree on the sign at 300 °C, where they differ by up to 0.73 eV, or 63% of its mean size.", "by_other_methods": {"about": "Enthalpy at 298 K, partly from measurement. The gases and the solid's free atoms are in each method, in Gaussians, with rev-vdW-DF2's vibrations. The atoms condense by their elements' measured enthalpies of sublimation (CRC Handbook, 2000), and a compound forms from its elements in rev-vdW-DF2. It has no spin–orbit coupling, whose lowering of a heavy atom would put deposition further downhill. No rate or simulation uses it. Against the tabulated enthalpies of 12 reductions of gaseous halides and oxides by H₂, the mean absolute error was 0.46 eV (20% of the mean size) in ωB97M-V, 0.55 (23%) in ωB97M(2) and 0.35 (15%) in CCSD(T). So ωB97M-V missed our pass mark (0.5 eV and 15%). On the 26 reactions by which the slabs' methods were checked, the mean absolute error was 0.72 eV (21% of the mean size) in ωB97M-V, 0.85 (25%) in ωB97M(2) and 0.32 (9.4%) in CCSD(T). On the 3 that burn ligands, the mean absolute error was 1.68 eV (2.7% of the mean size) in ωB97M-V, 1.68 (2.7%) in ωB97M(2) and 0.32 (2.1%) in CCSD(T) (on the 1 that gave a value). No scored case had Rh or Ir. The double hybrid ωB97M(2) can break down on Ni and Co complexes: it gives 4.0 eV for Ni(CO)4 → Ni + 4 CO, over twice CCSD(T)'s 1.9. No scored case had Co.", "enthalpy_at_25_°C_eV": {"ωB97M-V": 1.66, "ωB97M(2)": 1.85}}}, "doses": [{"dose": "CoCl2", "sum": "1/2 [CoCl2]2(g) → Co(s) + Cl2(g)", "steps": [{"step": "[CoCl2]2(g) → 2 CoCl2*", "times": "1/2", "rev-vdW-DF2": [-5.22, 0.0, 3.7, 3.6, 3.3], "r²SCAN+rVV10": [-4.8, 0.0, 3.7, 3.5, 2.7], "optB88-vdW": [-5.14, 0.0, 3.7, 3.6, 3.1], "RPBE": [-2.94, 0.0, 3.1, 1.4, 0.1]}, {"step": "CoCl2* → CoCl* + Cl*, with no saddle by assumption", "note": "Many starts of CoCl2* fell apart as they relaxed on the learned potential PET-MAD, so the simulation lets it split and rejoin with no saddle, beside any path that has one. DFT didn't test that.", "reaction_energy_eV": {"rev-vdW-DF2": 0.04, "r²SCAN+rVV10": -0.18, "optB88-vdW": 0.05, "RPBE": -0.19}}, {"step": "CoCl* → Co* + Cl*", "rev-vdW-DF2": [-0.14, 0.14, 10.5, 10.8, 11.0], "r²SCAN+rVV10": [-0.17, 0.06, 11.4, 11.5, 11.6], "optB88-vdW": [-0.09, 0.18, 10.1, 10.4, 10.6], "RPBE": [0.21, 0.5, 6.7, 7.6, 8.3], "bonds_at_the_saddle": "Co–Cl 3.10 Å", "log10_prefactor": 12.0}, {"step": "2 Cl* → Cl2(g)", "note": "No minimum was found for Cl2*, whose pieces stand for it.", "rev-vdW-DF2": [4.75, 4.75, -34.1, -25.4, -19.3], "r²SCAN+rVV10": [5.43, 5.43, -41.4, -31.4, -24.5], "optB88-vdW": [4.73, 4.73, -33.9, -25.2, -19.2], "RPBE": [3.79, 3.79, -23.9, -17.0, -12.2], "log10_prefactor": 16.3}, {"step": "Co* → Co(s)", "reaction_energy_eV": {"rev-vdW-DF2": -1.03, "r²SCAN+rVV10": -0.95, "optB88-vdW": -0.98, "RPBE": -0.94}}]}]}, "competing_reactions": {"fastest_steps_of_each_reactant_and_ligand": {"CoCl2*": [{"step": "CoCl2* → CoCl* + Cl*, with no saddle by assumption", "values": "as above"}, {"step": "CoCl2* → CoCl* + Cl*", "rev-vdW-DF2": [0.04, 0.23, 10.1, 10.5, 10.9], "r²SCAN+rVV10": [-0.18, 0.1, 11.5, 11.7, 11.8], "optB88-vdW": [0.05, 0.25, 9.9, 10.4, 10.7], "RPBE": [-0.19, 0.29, 9.6, 10.1, 10.5], "bonds_at_the_saddle": "Co–Cl 2.83 Å", "log10_prefactor": 12.6}, {"step": "CoCl2* → CoCl2(g)", "rev-vdW-DF2": [3.39, 3.39, -18.4, -12.3, -8.0], "r²SCAN+rVV10": [3.11, 3.11, -15.4, -9.8, -5.9], "optB88-vdW": [3.31, 3.31, -17.6, -11.6, -7.4], "RPBE": [1.99, 1.99, -3.5, 0.0, 2.5], "log10_prefactor": 17.5}], "CH3OH*": [{"step": "CH3OH* → CH3OH(g)", "rev-vdW-DF2": [0.57, 0.57, 10.5, 11.3, 11.9], "r²SCAN+rVV10": [0.7, 0.7, 9.1, 10.2, 10.9], "optB88-vdW": [0.61, 0.61, 10.0, 11.0, 11.6], "RPBE": [0.0, 0.0, 13.0, 13.1, 13.1], "log10_prefactor": 16.4}, {"step": "CH3OH* → CH3O* + H*", "rev-vdW-DF2": [-0.81, 0.79, 6.4, 7.6, 8.4], "r²SCAN+rVV10": [-1.05, 0.79, 6.4, 7.6, 8.4], "optB88-vdW": [-0.78, 0.85, 5.9, 7.1, 8.0], "RPBE": [-0.53, 0.97, 4.6, 6.1, 7.1], "bonds_at_the_saddle": "O–H 1.30 Å", "log10_prefactor": 14.6}, {"step": "CH3OH* → CH2OH* + H*", "rev-vdW-DF2": [0.03, 0.86, 4.4, 5.7, 6.7], "r²SCAN+rVV10": [-0.05, 0.94, 3.6, 5.0, 6.1], "optB88-vdW": [0.16, 0.97, 3.3, 4.8, 5.9], "RPBE": [0.41, 1.14, 1.5, 3.3, 4.6], "bonds_at_the_saddle": "C–H 1.52 Å", "log10_prefactor": 13.3}]}, "the_precursor_alone": {"about": "One dose and purge of the precursor on the clean face at 400 °C, in rev-vdW-DF2's simulation.", "gases_given_off_less_taken_up_per_nm2": {"CoCl2(g)": -11, "Cl2(g)": 9.1, "[CoCl2]2(g)": -1.3}, "left_on_each_nm2": {"Cl*": 8.2}, "doubt": "For its gases to leave at 400 °C, the model's crowding has to weaken their binding: Cl2's by at least 2.4 eV. On a real face they may stay, or react in another way.", "one_of_its_routes": "CoCl2(g) → Co(s) + Cl2(g)", "steps": [{"step": "CoCl2(g) → CoCl2*", "rev-vdW-DF2": [-3.39, 0.0, 1.3, 2.7, 3.5], "r²SCAN+rVV10": [-3.11, 0.0, 2.1, 3.2, 3.7], "optB88-vdW": [-3.31, 0.0, 1.7, 3.0, 3.6], "RPBE": [-1.99, 0.0, 3.7, 3.8, 3.8]}, {"step": "CoCl2* → CoCl* + Cl*, with no saddle by assumption", "values": "as above"}, {"step": "CoCl* → Co* + Cl*", "values": "as above"}, {"step": "2 Cl* → Cl2(g)", "values": "as above"}, {"step": "Co* → Co(s)", "values": "as above"}]}, "by_thermodynamics": {"about": "Each reactant's most favourable overall reaction by itself or with the film, whatever its rate, among the calculated solids and this network's gases, by rev-vdW-DF2's free energy at 300 °C.", "CoCl2": {"reaction": "[CoCl2]2(g) → 2 CoCl2(s)", "electronic energy, and free energy at 200, 300 and 400 °C with each gas at 1 bar, in eV": {"rev-vdW-DF2": [-2.24, -1.0, -0.76, -0.52], "r²SCAN+rVV10": [-3.19, -1.95, -1.71, -1.47], "optB88-vdW": [-2.57, -1.34, -1.09, -0.85], "RPBE": [-0.48, 0.75, 1.0, 1.24]}, "agreement": "The functionals disagree on the sign at 300 °C, where they differ by up to 2.71 eV, or 238% of its mean size."}, "CH3OH": {"reaction": "CH3OH(g) → 1/4 CO2(g) + 3/4 CH4(g) + 1/2 H2O(g)", "electronic energy, and free energy at 200, 300 and 400 °C with each gas at 1 bar, in eV": {"rev-vdW-DF2": [-0.68, -0.99, -1.04, -1.09], "r²SCAN+rVV10": [-0.7, -1.01, -1.06, -1.11], "optB88-vdW": [-0.68, -0.99, -1.04, -1.1], "RPBE": [-0.78, -1.09, -1.15, -1.2]}, "agreement": "The functionals agree on the sign at 300 °C, where they differ by up to 0.11 eV, or 10% of its mean size."}}, "decomposition_in_the_gas": {"method": "Single points in Gaussian bases in our DFT code, on PBE0-D3(BJ) structures, for the single steps that a search with the learned potential OrbMol-v2 found likeliest. Saddles have transition-state theory's rates, and bonds that break without one a ceiling, from rejoining at every collision. The rates are for 10 Pa of the vapour in 100 Pa of N2, and are forward ones alone, so less is lost where the products rejoin. Surfaces, chains and routes of several steps aren't counted, and can be far faster. Against 5 measured rates of silanes' and aluminium alkyls' eliminations at high pressure, the rates were off by a mean factor of 18.1 in ωB97M-V, 19.8 in PBE0-D3(BJ) and 86.0 in r²SCAN-D4. As free-energy barriers, in ωB97M-V, 8 differences between them of over 0.2 eV (0.68 on average) were 29% off, and 100% had the right sign. So ωB97M-V missed our pass mark (tenfold, with differences under 50% off and 85% right in sign). No transition metal's rate was checked, nor the slowing at low pressure. These rates aren't in the simulation.", "CoCl2": {"fastest_at_400_°C": "CoCl2 → CoCl + Cl", "doubts": ["The splitting of Co2Cl4 isn't counted as decomposition. In ωB97M-V, under 0.1% of the formula units in 10 Pa are single CoCl2 at 100 °C, and 99.2% at 400 °C. The total lacks their reactions with each other, and the oligomers' own channels."], "log10 of a ceiling on the calculated channels' forward rate per second at 200, 300 and 400 °C": {"ωB97M-V": [-34.8, -26.1, -20.5], "PBE0-D3(BJ)": [-35.9, -26.8, -21.1], "r²SCAN-D4": [-36.8, -27.6, -21.7], "ωB97M(2)": [-34.3, -25.6, -20.1], "CCSD(T)": [-36.7, -27.6, -21.9]}}, "CH3OH": {"fastest_at_400_°C": "CH3OH → CH3 + OH", "log10 of a ceiling on the calculated channels' forward rate per second at 200, 300 and 400 °C": {"ωB97M-V": [-27.2, -20.1, -15.0], "PBE0-D3(BJ)": [-26.3, -19.3, -14.4], "r²SCAN-D4": [-24.5, -17.9, -13.2], "ωB97M(2)": [-27.5, -20.3, -15.2], "CCSD(T)": [-26.8, -19.7, -14.8]}}}}, "simulated_growth": {"about": "Simulated every 25 °C. Growth is the metal's atoms a nm² in the last cycle, and counts from 0.15. It's unlimited, as in chemical vapour deposition, if it's over 30 or if a dose of the precursor by itself still deposits over a quarter as much after 200 to 1,900 s of it, on the shared steps, which lack any traps or routes that this cycle's add. That deposit may then still be changing, by tenfold or more. What one reactant deposits otherwise is named at about that share, and etching is a net loss of the metal. Such rates assume an endless supply of gas. Self-limited growth needn't be saturated, since the cycle may clear the residues that stop a reactant by itself. A window is where growth is self-limited, the metal's share of the deposit is within 9 at.% of the film's, the precursor doesn't go on depositing with its residues, and no foreign solid is named. One is named only if it's favoured at the end of every dose (in unlimited growth, of the precursor's), among the elements and the incomplete set of compounds, nearly all binary, that were calculated. The face also has to hold over one atom a nm² of each of its foreign elements, even if only in whole ligands, so a solid may be favoured within a window too. Of several, the one that gains most for each of its atoms is named, though another may be more stable. All four functionals put every checked deposition from a halide, a carbonyl or RuO4 too far uphill, by about half of its enthalpy's mean size, so a lack of growth, or etching, may be false even where they agree.", "doubt": "For this halide the functionals may err downhill. rev-vdW-DF2's enthalpy of 1/2 [CoCl2]2(g) → Co(s) + Cl2(g) at 25 °C is 0.99 eV, 40% under ωB97M-V's 1.66 (which uses the metal's measured sublimation), and optB88-vdW's is near it. So their growth, above all by the precursor alone, may be false or begin too cold. With no Hubbard U, rev-vdW-DF2 forms CoO from its elements with a static energy of -1.58 eV, 32% less in size than r²SCAN+rVV10's -2.33, so it may miss an oxide. In rev-vdW-DF2 CoCl2's dose is over 10,000 times its vapour pressure at 50 to 225 °C, so it would probably just condense there. The model doesn't let it, so any growth there may be false.", "rev-vdW-DF2": {"outcomes": {"50 to 100 °C": "no growth of Co", "125 to 200 °C": "no growth of Co, with solid CoCl2 favoured", "225 to 275 °C": "no growth of Co", "300 to 625 °C": "unlimited growth", "650 °C": "unlimited growth, with solid C favoured"}, "°C": [100, 150, 200, 250, 300, 350, 400], "Co in a cycle": [0, 0, 0, 0.035, 0.23, 1.8, 9.1], "Co from the precursor alone": [0, 0, 0, 0.024, 0.23, 1.8, 9.1], "at_275_°C_where_the_cycles_give_no_growth": {"left_on_each_nm2": {"Cl*": 8.7}, "most_limiting_step": "2 Cl* → Cl2(g), in the dose and purge of CoCl2. Its barrier on the bare face is 4.75 eV. Made ten times faster both ways, it raises the growth a few cycles later from 0.083 to 0.27, the most of 3 tried that pile up no residue. Over the last 20 of 200 more cycles the mean growth is 0.27 with that haste, and 0.083 without."}}, "r²SCAN+rVV10": {"outcomes": {"50 to 225 °C": "no growth of Co, with solid CoCl2 favoured", "250 to 600 °C": "no growth of Co", "625 °C": "self-limited growth", "650 °C": "self-limited growth, with solid C favoured"}, "°C": [100, 150, 200, 250, 300, 350, 400], "Co in a cycle": [0, 0, 0, 0, 0, 0, 0], "Co from the precursor alone": [0, 0, 0, 0, 0, 0, 0], "at_400_°C_where_the_cycles_give_no_growth": {"left_on_each_nm2": {"Cl*": 8.2}, "most_limiting_step": "CH3OH* + Cl* → CH3O* + HCl*, in the dose and purge of CH3OH. Its barrier on the bare face is 1.34 eV. Made ten times faster both ways, it raises the growth a few cycles later from 0.00026 to 0.0016, the most of 19 tried that pile up no residue. Over the last 20 of 200 more cycles the mean growth is 0.0016 with that haste, and 0.00026 without."}}, "optB88-vdW": {"outcomes": {"50 to 250 °C": "no growth of Co, with solid CoCl2 favoured", "275 to 325 °C": "no growth of Co", "350 to 600 °C": "unlimited growth", "625 to 650 °C": "unlimited growth, with solid C favoured"}, "°C": [100, 150, 200, 250, 300, 350, 400], "Co in a cycle": [0, 0, 0, 0.0074, 0.057, 0.33, 1.0], "Co from the precursor alone": [0, 0, 0, 0.0066, 0.057, 0.33, 1.0], "at_325_°C_where_the_cycles_give_no_growth": {"left_on_each_nm2": {"Cl*": 8.2}, "most_limiting_step": "2 Cl* → Cl2(g), in the dose and purge of CoCl2. Its barrier on the bare face is 4.73 eV. Made ten times faster both ways, it raises the growth a few cycles later from 0.15 to 0.96, the most of 2 tried that pile up no residue. Over the last 20 of 200 more cycles the mean growth is 0.96 with that haste, and 0.15 without."}}, "RPBE": {"outcomes": {"50 to 650 °C": "no growth of Co"}, "°C": [100, 150, 200, 250, 300, 350, 400], "Co in a cycle": [0, 0, 0, 0, 0, 0, 0], "Co from the precursor alone": [0, 0, 0, 0, 0, 0, 0], "at_400_°C_where_the_cycles_give_no_growth": {"left_on_each_nm2": {"Cl*": 4.0}, "most_limiting_step": "2 Cl* → Cl2(g), in the dose and purge of CoCl2. Its barrier on the bare face is 3.79 eV. Made ten times faster both ways, it raises the growth a few cycles later from 0.00038 to 0.0032, the most of 14 tried that pile up no residue. Over the last 20 of 200 more cycles the mean growth is 0.0032 with that haste, and 0.00038 without."}}, "rev-vdW-DF2, if every adsorbate crowds every other": {"50 to 100 °C": "no growth of Co", "125 to 200 °C": "no growth of Co, with solid CoCl2 favoured", "225 to 275 °C": "no growth of Co", "300 to 650 °C": "unlimited growth"}, "rev-vdW-DF2, if a metal atom can join or leave the film with one halogen, as at a kink": {"50 to 175 °C": "no growth of Co, with solid CoCl2 favoured", "200 to 250 °C": "no growth of Co", "275 °C": "unlimited growth, with solid CoCl2 favoured", "300 to 625 °C": "unlimited growth", "650 °C": "unlimited growth, with solid C favoured"}}, "one_simulated_cycle": {"about": "Cycle 3 of rev-vdW-DF2's simulation at 300 °C, on each nm². Only the largest amounts are given.", "doses": [{"dose": "CoCl2", "gases_given_off_less_taken_up": {"Cl2(g)": 0.23, "[CoCl2]2(g)": -0.12, "CoCl2(g)": -0.064}, "left_after_its_purge": {"Cl*": 8.7}}, {"dose": "CH3OH", "gases_given_off_less_taken_up": {"CoCl2(g)": 0.067}, "left_after_its_purge": {"Cl*": 8.5}}]}, "simulated_window_up_to_400_°C": {"rev-vdW-DF2": "none", "r²SCAN+rVV10": "none", "optB88-vdW": "none", "RPBE": "none", "agreement": "No functional has one.", "rev-vdW-DF2, if every adsorbate crowds every other": "none", "rev-vdW-DF2, if a metal atom can join or leave the film with one halogen, as at a kink": "none"}}